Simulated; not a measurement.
{"formula": "MgRhAsO6", "space_group": "P-31c", "property": "electric field gradients and quadrupole couplings", "method": {"name": "r²SCAN", "program": "dft", "known_error": "In our tests on 74 crystals, none a known magnet or with a U, 83 quadrupole couplings lay typically 10% from the measured ones, but small ones can be far off, and in four salts with nearly degenerate d orbitals Fe's Mössbauer splittings were mostly 1.6 to 3 times too large."}, "notes": ["The gradients are for atoms at rest. Vzz is the tensor's principal value of largest size. A coupling is the size of eQVzz/h, for the isotope's tabulated quadrupole moment Q (Stone, IAEA, INDC(NDS)-0833, 2021).", "The gradients are those of the magnetic state, whose order, uneven filling of the orbitals or slight distortion can give a site a gradient or an asymmetry that the structure's symmetry forbids. Where it makes a site's atoms differ, the largest is given. An NQR line leaves out the hyperfine field of that order, which would split it.", "The remaining notes are on the crystal's structure and ground state.", "r²SCAN can choose the wrong magnetic order, or give one to a crystal that really has none."], "caution": "The crystal's structure or ground state is in some doubt; see the notes after the results.", "values": {"sites": {"Mg": {"Vzz_1e21_V_per_m2": -0.23, "asymmetry": 0.0, "isotope": "25Mg", "quadrupole_coupling_size_MHz": 1.09, "highest_NQR_line_MHz": 0.327}, "Rh": {"Vzz_1e21_V_per_m2": 1.69, "asymmetry": 0.0}, "As": {"Vzz_1e21_V_per_m2": 2.48, "asymmetry": 0.0, "Vzz_axis": "along c", "isotope": "75As", "quadrupole_coupling_size_MHz": 18.6, "highest_NQR_line_MHz": 9.31}, "O": {"Vzz_1e21_V_per_m2": -8.0, "asymmetry": 0.72, "isotope": "17O", "quadrupole_coupling_size_MHz": 4.95, "highest_NQR_line_MHz": 1.37}}}, "structure": {"cell": {"a": 4.935, "c": 8.867}, "sites": [["Mg", "2b", 0, 0, 0], ["Rh", "2c", "1/3", "2/3", 0.25], ["As", "2d", "2/3", "1/3", 0.25], ["O", "12i", 0.0179, 0.3622, 0.6362]], "relaxed_in": "r²SCAN", "starting_structure": "a calculated one from the Alexandria database"}, "ground_state": {"method": "r²SCAN", "program": "dft", "energy_above_hull_meV_per_atom": 101, "magnetic_order": "antiferromagnetic"}, "notes_on_the_results": {"notes": ["By Löwdin's projections, As's p orbital along the axis of Vzz holds 0.64 electrons, and the two across it 0.67 each on average. These counts move charge from anions to cations, so they compare only between sites with like neighbours, and to about 0.03 electron. In our tests an imbalance of under 0.2 electron followed the gradient poorly.", "The remaining notes are on the crystal's structure and ground state.", "Without a U, the gap in r²SCAN of a compound with moments on an open d shell can be several times too narrow.", "The ground state leaves out spin–orbit coupling, which is strong on Rh, and can change or remove the moments, and with them the order and any gap."]}, "run_times": {"this_property": ["r²SCAN single point with electric field gradients (18 atoms, 320 k-points, spin-polarised): 29 s on 16 vCPUs (AMD EPYC).", "r²SCAN single point (18 atoms, 320 k-points, spin-polarised): 33 s on 16 vCPUs (AMD EPYC).", "Together these used 17 vCPU-minutes."]}}